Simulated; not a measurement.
{"formula": "Ba2OTe", "space_group": "Cmcm", "property": "phonon spectrum", "method": {"name": "harmonic phonons by finite displacements in r²SCAN+rVV10", "program": "The DFT code for the forces and phonopy 4.13 for the interpolation, with our own scripts for the force constants and sums", "known_error": "In our tests of r²SCAN on insulators without moments, the highest optical frequency at Γ, without any longitudinal shift, was typically 1.3% from the measured one (91 crystals) and the entropy at 298 K 1.2% (62), with nine in ten within about 6 and 4%, but one soft polar mode was 30% too low."}, "notes": ["The force constants are from frozen waves at 6 distinct wavevectors, on a superlattice that is at least 9 Å across.", "The LO–TO splitting is from Born charges and ε∞ found by perturbation theory with r²SCAN.", "The optical frequencies at Γ are without the shift of the longitudinal modes.", "On a superlattice under 10 Å across the displacements may be off by 5% or more, since it has few of the long waves on which they rest.", "The sums over the modes are given whether or not the crystal survives to each temperature, and leave out anharmonicity and thermal expansion.", "An instability between the calculated wavevectors could be missed, as could a weak one to a uniform strain.", "The Debye temperature is that of a Debye spectrum with the same mean frequency, and can lie far from the usual one, which rests on the sound waves.", "The dispersion's lines are in the reciprocal axes of the conventional cell, and run from Γ up to the wave that doubles the primitive cell. A point with * is interpolated, which is least sure for the lowest branches, and can make a real mode imaginary. At ζ = 0 the longitudinal modes have their shift for that direction. On a superlattice under 10 Å across, a low mode with * can be off by half or more, as one was in our test of HfVGe.", "Wavevectors q are in the reciprocal axes of the conventional cell. After ≡ comes the shortest equivalent one.", "The values leave out spin–orbit coupling.", "The remaining notes are on the crystal's structure and ground state.", "The gap in r²SCAN+rVV10 is typically 20 to 30% too narrow, by our tests."], "caution": "The crystal's structure or ground state is in some doubt; see the notes after the results.", "structure": {"cell": {"a": 4.503, "b": 15.529, "c": 7.578}, "sites": [["Ba", "4a", 0, 0, 0], ["Ba", "4c", 0, 0.3102, 0.25], ["O", "4c", 0, 0.8896, 0.25], ["Te", "4c", 0, 0.6281, 0.25]], "relaxed_in": "r²SCAN+rVV10", "starting_structure": "a calculated one from the Open Quantum Materials Database"}, "values": {"has_imaginary_modes": false, "highest_frequency_cm-1": 376, "optical_frequencies_at_gamma_cm-1": [26, 59, 65, 65, 72, 74, 79, 85, 85, 90, 91, 96, 101, 120, 152, 202, 213, 218, 295, 323, 349], "highest_longitudinal_frequency_at_gamma_cm-1": 367, "frequencies_at_zone_boundary_cm-1": {"q = (1, 0, 0) ≡ (0, 1, 0)": [16, 38, 41, 42, 53, 56, 59, 64, 66, 71, 73, 86, 87, 98, 99, 123, 126, 153, 203, 216, 218, 322, 336, 376], "q = (0, 0, 1/2)": [31, 31, 39, 39, 54, 54, 70, 70, 72, 72, 90, 90, 92, 92, 106, 106, 132, 132, 210, 210, 291, 291, 341, 341], "q = (1, 0, 1/2) ≡ (0, 1, 1/2)": [37, 37, 50, 50, 51, 51, 60, 60, 79, 79, 91, 91, 93, 93, 107, 107, 132, 132, 211, 211, 262, 262, 374, 374], "q = (1/2, 1/2, 0)": [37, 47, 53, 57, 60, 61, 66, 81, 82, 86, 90, 95, 96, 107, 116, 120, 128, 146, 216, 235, 318, 322, 323, 326], "q = (1/2, 1/2, 1/2)": [42, 42, 57, 57, 66, 66, 76, 76, 85, 85, 92, 92, 108, 108, 112, 112, 138, 138, 233, 233, 312, 312, 316, 316]}, "dispersion_cm-1": {"(ζ, 0, 0)": {"ζ = 0": [0, 0, 0, 26, 59, 65, 65, 72, 74, 79, 85, 85, 90, 91, 101, 109, 120, 152, 213, 218, 295, 309, 323, 349], "ζ = 1/4*": [36, 40, 42, 48, 60, 64, 79, 79, 80, 84, 86, 86, 86, 95, 103, 116, 122, 147, 215, 264, 276, 319, 323, 333], "ζ = 1/2*": [37, 51, 52, 56, 58, 59, 66, 81, 83, 88, 91, 95, 98, 104, 118, 118, 128, 146, 216, 235, 318, 320, 324, 326], "ζ = 3/4*": [36, 39, 40, 45, 48, 58, 61, 80, 84, 88, 92, 96, 98, 98, 110, 115, 116, 148, 215, 258, 272, 304, 324, 348], "ζ = 1": [16, 38, 41, 42, 53, 56, 59, 64, 66, 71, 73, 86, 87, 98, 99, 123, 126, 153, 203, 216, 218, 322, 336, 376]}, "(0, ζ, 0)": {"ζ = 0": [0, 0, 0, 26, 59, 65, 65, 72, 74, 79, 85, 85, 91, 96, 99, 101, 127, 158, 202, 213, 218, 323, 349, 367], "ζ = 1/4*": [6, 13, 19, 27, 59, 62, 65, 72, 72, 73, 85, 85, 93, 96, 98, 105, 127, 158, 202, 214, 218, 323, 346, 369], "ζ = 1/2*": [11, 25, 29, 36, 56, 59, 64, 64, 67, 71, 85, 86, 92, 95, 97, 113, 127, 156, 202, 214, 218, 322, 341, 373], "ζ = 3/4*": [14, 33, 35, 48, 52, 57, 59, 60, 64, 71, 83, 86, 87, 98, 98, 119, 127, 154, 203, 215, 218, 322, 337, 375], "ζ = 1": [16, 38, 41, 42, 53, 56, 59, 64, 66, 71, 73, 86, 87, 98, 99, 123, 126, 153, 203, 216, 218, 322, 336, 376]}, "(0, 0, ζ)": {"ζ = 0": [0, 0, 0, 37, 59, 65, 65, 72, 74, 79, 85, 90, 91, 96, 101, 103, 120, 152, 202, 218, 295, 302, 323, 349], "ζ = 1/8*": [7, 11, 18, 38, 57, 64, 67, 72, 74, 75, 85, 90, 94, 95, 103, 104, 118, 150, 202, 217, 293, 301, 325, 348], "ζ = 1/4*": [14, 21, 32, 41, 52, 62, 69, 69, 73, 73, 87, 90, 94, 95, 103, 111, 115, 147, 204, 215, 291, 298, 330, 347], "ζ = 3/8*": [23, 31, 36, 46, 48, 59, 66, 71, 73, 73, 88, 91, 93, 94, 104, 110, 122, 141, 207, 213, 290, 294, 336, 345], "ζ = 1/2": [31, 31, 39, 39, 54, 54, 70, 70, 72, 72, 90, 90, 92, 92, 106, 106, 132, 132, 210, 210, 291, 291, 341, 341]}}, "density_of_states": {"bin_width_cm-1": 20, "percent_of_modes": [0, 6, 15, 15, 19, 12, 4, 3, 0, 0, 2, 4, 3, 2, 2, 4, 5, 2, 1]}, "mean_frequency_cm-1": 132, "mean_frequency_by_element_cm-1": {"Ba": 86, "O": 277, "Te": 80}, "debye_temperature_of_the_mean_frequency_K": 254, "widest_gap_cm-1": 44, "branch_groups": [{"branches": 18, "range_cm-1": [0, 158], "kinetic_energy_percent": {"Ba": 65, "Te": 33}}, {"branches": 6, "range_cm-1": [202, 376], "kinetic_energy_percent": {"O": 95}}], "zero_point_energy_meV_per_atom": 24.6, "vibrational_free_energy_meV_per_atom": {"50 K": 23, "100 K": 16, "200 K": -12, "298 K": -51, "600 K": -214, "1000 K": -490}, "vibrational_entropy_J_per_K_mol_atoms": {"50 K": 8.3, "100 K": 19.1, "200 K": 33.4, "298 K": 42.7, "600 K": 59.7, "1000 K": 72.3}, "isochoric_heat_capacity_J_per_K_mol_atoms": {"50 K": 12.3, "100 K": 18.4, "200 K": 22.5, "298 K": 23.8, "600 K": 24.6, "1000 K": 24.8}, "isochoric_specific_heat_at_298_K_J_per_g_K": 0.227, "mean_on_site_force_constant_N_per_m": {"Ba": 75, "O": 76, "Te": 53}, "rms_displacement_along_one_axis_at_298_K_Å": {"Ba": 0.121, "O": 0.115, "Te": 0.12}, "rms_displacement_along_one_axis_at_0_K_Å": {"Ba": 0.042, "O": 0.066, "Te": 0.044}, "rms_displacement_by_axis_at_298_K_Å": {"Ba": {"a": 0.109, "b": 0.116, "c": 0.136}, "O": {"a": 0.111, "b": 0.114, "c": 0.119}, "Te": {"a": 0.103, "b": 0.113, "c": 0.14}}}, "measured": ["Measured on Ba2TeO (P4/nmm): Debye temperature 158 K (calorimetric, T^3 term of heat capacity)."], "ground_state": {"method": "r²SCAN+rVV10", "program": "dft", "energy_above_hull_meV_per_atom": 92, "magnetic_order": "none"}, "notes_on_the_results": {"notes": ["The zone's boundary is listed only where a wave doubles the cell. The softest mode there has 49% of its kinetic energy on Ba and 47% on Te, and moves the atoms mostly along c.", "The remaining notes are on the crystal's structure and ground state.", "The crystal's relaxation began in space group Cmc2_1 with 8 atoms in the primitive cell, and ended within 0.03 Å of the higher symmetry of space group Cmcm.", "The crystal lies 92 meV per atom above another structure of this formula, a measured one (COD 1562112) in space group P4/nmm."]}, "run_times": {"this_property": ["r²SCAN+rVV10 single point, 11 runs (8 atoms, 80 k-points): 10 to 36 s each on 4 vCPUs (Intel Xeon), summing to 5.2 min.", "r²SCAN+rVV10 single point, 29 runs (16 atoms, 40 k-points): 10 to 31 s each on 16 vCPUs, summing to 8.6 min.", "r²SCAN DFPT permittivity and Born charges with their ground state (8 atoms, 72 k-points, further k-points of its own for the field's response): 48 s on 16 vCPUs (Intel Xeon).", "phonopy, phonon spectrum and thermal properties from given force constants (8 atoms): 2 s on 4 vCPUs (Intel Xeon).", "phonopy, phonon density of states from given force constants (8 atoms): 1 s on 4 vCPUs (Intel Xeon).", "phonopy, phonon dispersion from given force constants (8 atoms): 1 s on 4 vCPUs (Intel Xeon).", "Together these used 2.9 vCPU-hours."]}}